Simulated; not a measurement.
{"material": "BaTiO₃/KTaO₃ on KTaO₃(001)", "family": "junctions of perovskite oxides", "design": {"substrate": "KTaO3", "face": "001", "first": "BaTiO3", "second": "KTaO3"}, "junction": "BaTiO₃/KTaO₃ on KTaO₃(001)", "structure": "perovskite", "substrate": "KTaO₃", "face": "(001)", "method": {"program": "dft", "version": "0.2.0 for most permittivities and relaxations of superlattices", "settings": "PAW at 520 eV. Each layer is relaxed in r²SCAN as a strained bulk crystal. Its band edges are those of a dielectric-dependent hybrid, which is PBE0 with its share of exact exchange set once to the inverse of the layer's electronic permittivity in r²SCAN. r²SCAN adds the shifts from a finer k-mesh and from spin–orbit coupling. The potentials at the atoms of an r²SCAN superlattice line up the two layers, whose middles are held while the interfaces relax, and the barriers are the mean of its two interfaces'."}, "check_against_measurements": {"summary": "The barrier for holes was compared with five measured junctions (Schafranek et al., 2011; Treske et al., 2015; Baniecki et al., 2017; Kim et al., 2019; Hoffmann et al., 2026), which are too few for a verdict. Two of the five are photoemission values that their authors think 0.3 and 0.4 eV too small, and two more junctions were left out since laboratories disagree. Its mean error was 0.58 eV in a value, more than the measured values' mean size of 0.34 eV, and 0.43 eV in a change between two junctions, which beats predicting no change (0.73 eV) only through one of the five. Two barriers calculated as 1.1 eV were measured as 0.16 and 0.30 eV, and one calculated as −0.54 eV as 0.15 eV. HSE06, which hadn't been chosen beforehand, did better on the same five, with 0.37 eV in a value and 0.16 eV in a change. The barrier for electrons did worse than predicting no change, with a mean error of 1.2 eV on six junctions, whose values were derived from valence offsets and gaps, or from tunnelling fits that their authors call underestimates (Kim et al., 2017 and 2019; Cho et al., 2021). Alloys and the gaps are unchecked.", "properties": {"barrier for holes": {"bar": "missed, with too few cases, an error in a change of 0.43 eV, against a bar of 0.35 and 0.73 for predicting no change, and an error in a value of 0.58 eV, against a bar of 0.17", "least_change_taken_as_resolved": "0.75 eV"}}, "failed": {"barrier for electrons": "an error in a change of 0.83 eV, against a bar of 0.13 and 0.27 for predicting no change"}}, "warnings": "An alloy is one small ordered cell, the interfaces are undoped, and the atoms don't vibrate. Whether a layer could be grown, or would relax its strain, separate or take another structure, is untested. Each bulk layer keeps a centre of inversion, so a ferroelectric is calculated unpolarised. The superlattice's free planes can polarise. In five junctions with a titanate, barring their moves in the plane changed the r²SCAN line-up by up to 0.05 eV. Relaxed in the DFT code's r²SCAN, eleven alloys' lattice constants lay from 0.1% below to 0.8% above the interpolated ones, so an alloy's strains can be out by that much. Two B cations in equal amounts are in rock-salt order, whose gap may be far from a random alloy's. The layers share an AO plane at one interface and a BO₂ plane at the other, and the barriers are the mean of the two. Those planes leave no charge even where the cations' valences differ, so any electron gas is left out.", "definitions": "The barrier for electrons is the second layer's conduction edge less the first's, and that for holes is the first's valence edge less the second's. Of the four methods, the last is the result, and the only one that the check against measurements speaks of. The substrate only sets the lattice in the plane. Strain is positive under tension, against a lattice that in an alloy is interpolated linearly between calculated ones.", "barriers_from_the_first_layer_into_the_second_eV": {"r²SCAN": {"electrons": 0.295, "holes": 0.158}, "HSE06": {"electrons": 0.211, "holes": 0.145}, "dielectric-dependent hybrid": {"electrons": 0.351, "holes": 0.359}, "that hybrid with spin–orbit coupling": {"electrons": 0.214, "holes": 0.364}}, "calculated_alignment": "straddling (type I)", "layers": [{"material": "BaTiO₃", "is_an_ordered_model_of_an_alloy": false, "strains_along_the_cell_vectors_in_the_plane_percent": [-0.11, -0.11], "principal_strains_in_the_plane_percent": [-0.11, -0.11], "strain_along_the_growth_percent": 0.07, "mean_bonds_A": {"Ti–O": 1.996}, "mean_B_O_B_angles_degrees": {"in the plane": 180.0, "across the plane": 180.0}, "electronic_permittivity_r2scan": 6.04, "share_of_exact_exchange": 0.166, "orbitals_of_the_edges_r2scan": {"valence": {"O 2p": 1.0}, "conduction": {"Ti 3d": 1.0}}, "gap_eV": {"r²SCAN": 2.173, "HSE06": 3.223, "dielectric-dependent hybrid": 3.212, "that hybrid with spin–orbit coupling": 3.197}, "structure_before_relaxing_A": {"symbols": ["O", "O", "O", "O", "O", "O", "O", "O", "O", "O", "O", "O", "Ti", "Ti", "Ti", "Ti", "Ba", "Ba", "Ba", "Ba"], "cell": [[5.643, 0.0, 0.0], [0.0, 5.643, 0.0], [0.0, 0.0, 7.993095]], "positions": [[1.269675, 1.551825, -0.19985], [4.091175, 1.269675, 0.19985], [1.551825, 4.373325, -0.19985], [4.373325, 4.091175, 0.19985], [0.282118, 0.0, 1.998274], [2.539382, 2.8215, 1.998274], [1.269675, 1.551825, 4.196397], [4.091175, 1.269675, 3.796698], [1.551825, 4.373325, 4.196397], [4.373325, 4.091175, 3.796698], [-0.282118, 0.0, 5.994821], [3.103618, 2.8215, 5.994821], [0.0, 0.0, 0.0], [2.8215, 2.8215, 0.0], [0.0, 0.0, 3.996547], [2.8215, 2.8215, 3.996547], [2.8215, 0.0, 1.998274], [0.0, 2.8215, 1.998274], [2.8215, 0.0, 5.994821], [0.0, 2.8215, 5.994821]]}, "structure_after_relaxing_A": {"symbols": ["O", "O", "O", "O", "O", "O", "O", "O", "O", "O", "O", "O", "Ti", "Ti", "Ti", "Ti", "Ba", "Ba", "Ba", "Ba"], "cell": [[5.643, 0.0, 0.0], [0.0, 5.643, 0.0], [0.0, 0.0, 7.993716]], "positions": [[1.410785, 1.410812, 7.993655], [4.232285, 1.410688, 6.1e-05], [1.410715, 4.232312, 7.993655], [4.232215, 4.232188, 6.1e-05], [7.4e-05, 4.6e-05, 1.998429], [2.821426, 2.821546, 1.998429], [1.410785, 1.410812, 3.996919], [4.232285, 1.410688, 3.996797], [1.410715, 4.232312, 3.996919], [4.232215, 4.232188, 3.996797], [5.642926, -4.6e-05, 5.995287], [2.821574, 2.821454, 5.995287], [0.0, 0.0, 0.0], [2.8215, 2.8215, 0.0], [0.0, 0.0, 3.996858], [2.8215, 2.8215, 3.996858], [2.821514, -8e-06, 1.998429], [-1.4e-05, 2.821492, 1.998429], [2.821486, 8e-06, 5.995287], [1.4e-05, 2.821508, 5.995287]]}}, {"material": "KTaO₃", "is_an_ordered_model_of_an_alloy": false, "strains_along_the_cell_vectors_in_the_plane_percent": [0.0, 0.0], "principal_strains_in_the_plane_percent": [0.0, 0.0], "strain_along_the_growth_percent": -0.0, "mean_bonds_A": {"Ta–O": 1.995}, "mean_B_O_B_angles_degrees": {"in the plane": 180.0, "across the plane": 180.0}, "electronic_permittivity_r2scan": 4.91, "share_of_exact_exchange": 0.204, "orbitals_of_the_edges_r2scan": {"valence": {"O 2p": 1.0}, "conduction": {"Ta 5d": 1.0}}, "gap_eV": {"r²SCAN": 2.626, "HSE06": 3.579, "dielectric-dependent hybrid": 3.922, "that hybrid with spin–orbit coupling": 3.775}, "structure_before_relaxing_A": {"symbols": ["O", "O", "O", "O", "O", "O", "O", "O", "O", "O", "O", "O", "Ta", "Ta", "Ta", "Ta", "K", "K", "K", "K"], "cell": [[5.643, 0.0, 0.0], [0.0, 5.643, 0.0], [0.0, 0.0, 7.98]], "positions": [[1.269675, 1.551825, -0.19951], [4.091175, 1.269675, 0.19951], [1.551825, 4.373325, -0.19951], [4.373325, 4.091175, 0.19951], [0.282136, 0.0, 1.995], [2.539364, 2.8215, 1.995], [1.269675, 1.551825, 4.18951], [4.091175, 1.269675, 3.79049], [1.551825, 4.373325, 4.18951], [4.373325, 4.091175, 3.79049], [-0.282136, 0.0, 5.985], [3.103636, 2.8215, 5.985], [0.0, 0.0, 0.0], [2.8215, 2.8215, 0.0], [0.0, 0.0, 3.99], [2.8215, 2.8215, 3.99], [2.8215, 0.0, 1.995], [0.0, 2.8215, 1.995], [2.8215, 0.0, 5.985], [0.0, 2.8215, 5.985]]}, "structure_after_relaxing_A": {"symbols": ["O", "O", "O", "O", "O", "O", "O", "O", "O", "O", "O", "O", "Ta", "Ta", "Ta", "Ta", "K", "K", "K", "K"], "cell": [[5.643, 0.0, 0.0], [0.0, 5.643, 0.0], [0.0, 0.0, 7.979833]], "positions": [[1.410542, 1.410984, 7.979311], [4.232042, 1.410516, 0.000522], [1.410958, 4.232484, 7.979311], [4.232458, 4.232016, 0.000522], [0.000791, -5.2e-05, 1.994958], [2.820709, 2.821448, 1.994958], [1.410542, 1.410984, 3.990439], [4.232042, 1.410516, 3.989395], [1.410958, 4.232484, 3.990439], [4.232458, 4.232016, 3.989395], [5.642209, 5.2e-05, 5.984875], [2.822291, 2.821552, 5.984875], [0.0, -0.0, 0.0], [2.8215, 2.8215, 0.0], [0.0, -0.0, 3.989917], [2.8215, 2.8215, 3.989917], [2.821659, -0.000217, 1.994958], [-0.000159, 2.821283, 1.994958], [2.821341, 0.000217, 5.984875], [0.000159, 2.821717, 5.984875]]}}], "superlattice": {"thicknesses_A": {"BaTiO₃": 22.0, "KTaO₃": 25.9}, "atoms_held": [1, 3, 6, 8, 11, 14, 17, 20, 23, 26, 29, 31, 34, 36, 39, 42, 45, 48, 51, 53, 56, 59, 63, 66, 70, 73, 76, 79, 82, 85, 89, 92, 95, 98, 102, 105, 108, 111, 115, 118], "structure_before_relaxing_A": {"symbols": ["O", "O", "O", "O", "O", "O", "O", "O", "O", "O", "O", "O", "O", "O", "O", "O", "O", "O", "O", "O", "O", "O", "O", "O", "O", "O", "O", "O", "O", "O", "O", "O", "O", "Ti", "Ti", "Ti", "Ti", "Ti", "Ti", "Ti", "Ti", "Ti", "Ti", "Ti", "Ba", "Ba", "Ba", "Ba", "Ba", "Ba", "Ba", "Ba", "Ba", "Ba", "Ba", "O", "O", "O", "O", "O", "O", "O", "O", "O", "O", "O", "O", "O", "O", "O", "O", "O", "O", "O", "O", "O", "O", "O", "O", "O", "O", "O", "O", "O", "O", "O", "O", "O", "O", "O", "O", "O", "O", "O", "Ta", "Ta", "Ta", "Ta", "Ta", "Ta", "Ta", "Ta", "Ta", "Ta", "Ta", "Ta", "Ta", "K", "K", "K", "K", "K", "K", "K", "K", "K", "K", "K", "K", "K"], "cell": [[5.643, 0.0, 0.0], [0.0, 5.643, 0.0], [0.0, 0.0, 47.917176]], "positions": [[1.410785, 1.410812, 47.917115], [1.410785, 1.410812, 7.993655], [1.410785, 1.410812, 15.987371], [4.232285, 1.410688, 7.993777], [4.232285, 1.410688, 15.987493], [1.410715, 4.232312, 47.917115], [1.410715, 4.232312, 7.993655], [1.410715, 4.232312, 15.987371], [4.232215, 4.232188, 7.993777], [4.232215, 4.232188, 15.987493], [7.4e-05, 4.6e-05, 1.998429], [7.4e-05, 4.6e-05, 9.992145], [7.4e-05, 4.6e-05, 17.985861], [2.821426, 2.821546, 1.998429], [2.821426, 2.821546, 9.992145], [2.821426, 2.821546, 17.985861], [1.410785, 1.410812, 3.996919], [1.410785, 1.410812, 11.990635], [1.410785, 1.410812, 19.984351], [4.232285, 1.410688, 3.996797], [4.232285, 1.410688, 11.990513], [4.232285, 1.410688, 19.984229], [1.410715, 4.232312, 3.996919], [1.410715, 4.232312, 11.990635], [1.410715, 4.232312, 19.984351], [4.232215, 4.232188, 3.996797], [4.232215, 4.232188, 11.990513], [4.232215, 4.232188, 19.984229], [5.642926, 5.642954, 5.995287], [5.642926, 5.642954, 13.989003], [2.821574, 2.821454, 5.995287], [2.821574, 2.821454, 13.989003], [2.821574, 2.821454, 21.982719], [-0.0, -0.0, -0.0], [-0.0, -0.0, 7.993716], [-0.0, -0.0, 15.987432], [2.8215, 2.8215, 7.993716], [2.8215, 2.8215, 15.987432], [-0.0, -0.0, 3.996858], [-0.0, -0.0, 11.990574], [-0.0, -0.0, 19.98429], [2.8215, 2.8215, 3.996858], [2.8215, 2.8215, 11.990574], [2.8215, 2.8215, 19.98429], [2.821514, 5.642992, 1.998429], [2.821514, 5.642992, 9.992145], [2.821514, 5.642992, 17.985861], [5.642986, 2.821492, 1.998429], [5.642986, 2.821492, 9.992145], [5.642986, 2.821492, 17.985861], [2.821486, 8e-06, 5.995287], [2.821486, 8e-06, 13.989003], [1.4e-05, 2.821508, 5.995287], [1.4e-05, 2.821508, 13.989003], [1.4e-05, 2.821508, 21.982719], [1.410542, 1.410984, 23.977155], [1.410542, 1.410984, 31.956988], [1.410542, 1.410984, 39.936821], [4.232042, 1.410516, 23.978199], [4.232042, 1.410516, 31.958032], [4.232042, 1.410516, 39.937865], [4.232042, 1.410516, 0.000522], [1.410958, 4.232484, 23.977155], [1.410958, 4.232484, 31.956988], [1.410958, 4.232484, 39.936821], [4.232458, 4.232016, 23.978199], [4.232458, 4.232016, 31.958032], [4.232458, 4.232016, 39.937865], [4.232458, 4.232016, 0.000522], [0.000791, 5.642948, 25.972635], [0.000791, 5.642948, 33.952468], [0.000791, 5.642948, 41.932301], [2.820709, 2.821448, 25.972635], [2.820709, 2.821448, 33.952468], [2.820709, 2.821448, 41.932301], [1.410542, 1.410984, 27.968116], [1.410542, 1.410984, 35.947949], [1.410542, 1.410984, 43.927782], [4.232042, 1.410516, 27.967072], [4.232042, 1.410516, 35.946905], [4.232042, 1.410516, 43.926738], [1.410958, 4.232484, 27.968116], [1.410958, 4.232484, 35.947949], [1.410958, 4.232484, 43.927782], [4.232458, 4.232016, 27.967072], [4.232458, 4.232016, 35.946905], [4.232458, 4.232016, 43.926738], [5.642209, 5.2e-05, 21.982719], [5.642209, 5.2e-05, 29.962552], [5.642209, 5.2e-05, 37.942385], [5.642209, 5.2e-05, 45.922218], [2.822291, 2.821552, 29.962552], [2.822291, 2.821552, 37.942385], [2.822291, 2.821552, 45.922218], [-0.0, -0.0, 23.977677], [-0.0, -0.0, 31.95751], [-0.0, -0.0, 39.937343], [2.8215, 2.8215, 23.977677], [2.8215, 2.8215, 31.95751], [2.8215, 2.8215, 39.937343], [2.8215, 2.8215, -0.0], [-0.0, -0.0, 27.967594], [-0.0, -0.0, 35.947427], [-0.0, -0.0, 43.92726], [2.8215, 2.8215, 27.967594], [2.8215, 2.8215, 35.947427], [2.8215, 2.8215, 43.92726], [2.821659, 5.642783, 25.972635], [2.821659, 5.642783, 33.952468], [2.821659, 5.642783, 41.932301], [5.642841, 2.821283, 25.972635], [5.642841, 2.821283, 33.952468], [5.642841, 2.821283, 41.932301], [2.821341, 0.000217, 21.982719], [2.821341, 0.000217, 29.962552], [2.821341, 0.000217, 37.942385], [2.821341, 0.000217, 45.922218], [0.000159, 2.821717, 29.962552], [0.000159, 2.821717, 37.942385], [0.000159, 2.821717, 45.922218]]}, "structure_after_relaxing_A": {"symbols": ["O", "O", "O", "O", "O", "O", "O", "O", "O", "O", "O", "O", "O", "O", "O", "O", "O", "O", "O", "O", "O", "O", "O", "O", "O", "O", "O", "O", "O", "O", "O", "O", "O", "Ti", "Ti", "Ti", "Ti", "Ti", "Ti", "Ti", "Ti", "Ti", "Ti", "Ti", "Ba", "Ba", "Ba", "Ba", "Ba", "Ba", "Ba", "Ba", "Ba", "Ba", "Ba", "O", "O", "O", "O", "O", "O", "O", "O", "O", "O", "O", "O", "O", "O", "O", "O", "O", "O", "O", "O", "O", "O", "O", "O", "O", "O", "O", "O", "O", "O", "O", "O", "O", "O", "O", "O", "O", "O", "O", "Ta", "Ta", "Ta", "Ta", "Ta", "Ta", "Ta", "Ta", "Ta", "Ta", "Ta", "Ta", "Ta", "K", "K", "K", "K", "K", "K", "K", "K", "K", "K", "K", "K", "K"], "cell": [[5.643, 0.0, 0.0], [0.0, 5.643, 0.0], [0.0, 0.0, 47.917176]], "positions": [[1.376381, 1.400692, 47.929386], [1.410785, 1.410812, 7.993655], [1.468278, 1.428405, 15.988335], [4.232285, 1.410688, 7.993777], [4.288023, 1.392684, 15.987659], [1.376311, 4.242432, 47.929386], [1.410715, 4.232312, 7.993655], [1.468208, 4.214719, 15.988335], [4.232215, 4.232188, 7.993777], [4.287953, 4.250192, 15.987659], [0.012238, 4.6e-05, 2.028491], [7.4e-05, 4.6e-05, 9.992145], [-0.000439, 4.6e-05, 17.987209], [2.815575, 2.821546, 1.975282], [2.821426, 2.821546, 9.992145], [2.820641, 2.821546, 17.989582], [1.467892, 1.434535, 4.003129], [1.410785, 1.410812, 11.990635], [1.341603, 1.39631, 19.973418], [4.278857, 1.397081, 3.998601], [4.232285, 1.410688, 11.990513], [4.183635, 1.445806, 19.978472], [1.467822, 4.208589, 4.003129], [1.410715, 4.232312, 11.990635], [1.341533, 4.246814, 19.973418], [4.278787, 4.245795, 3.998601], [4.232215, 4.232188, 11.990513], [4.183565, 4.19707, 19.978472], [5.655626, 5.642954, 6.017853], [5.642926, 5.642954, 13.989003], [2.834516, 2.821454, 5.99472], [2.821574, 2.821454, 13.989003], [2.808202, 2.821454, 22.021684], [0.079508, 0.0, -0.096968], [0.0, 0.0, 7.993716], [-0.095677, 0.0, 15.985906], [2.8215, 2.8215, 7.993716], [2.726084, 2.8215, 15.982524], [-0.099172, 0.0, 3.960836], [0.0, 0.0, 11.990574], [0.120376, 0.0, 19.966174], [2.725382, 2.8215, 4.034951], [2.8215, 2.8215, 11.990574], [2.940075, 2.8215, 19.959498], [2.815916, 5.642992, 2.006713], [2.821514, 5.642992, 9.992145], [2.830834, 5.642992, 18.009585], [5.637652, 2.821492, 2.007188], [5.642986, 2.821492, 9.992145], [5.648568, 2.821492, 17.977561], [2.807072, 8e-06, 6.008399], [2.821486, 8e-06, 13.989003], [-0.017038, 2.821508, 6.008507], [1.4e-05, 2.821508, 13.989003], [0.017711, 2.821508, 21.901052], [1.401527, 1.419566, 23.988395], [1.410542, 1.410984, 31.956988], [1.410715, 1.411946, 39.934357], [4.243968, 1.421923, 23.98787], [4.232042, 1.410516, 31.958032], [4.230757, 1.411008, 39.93408], [4.205576, 1.411523, 0.012655], [1.401943, 4.223902, 23.988395], [1.410958, 4.232484, 31.956988], [1.411131, 4.231522, 39.934357], [4.244384, 4.220609, 23.98787], [4.232458, 4.232016, 31.958032], [4.231173, 4.231524, 39.93408], [4.205992, 4.231009, 0.012655], [-0.00189, 5.642948, 25.985426], [0.000791, 5.642948, 33.952468], [-0.000302, 5.642948, 41.927427], [2.820178, 2.821448, 25.986484], [2.820709, 2.821448, 33.952468], [2.823599, 2.821448, 41.924199], [1.409512, 1.410666, 27.976845], [1.410542, 1.410984, 35.947949], [1.416194, 1.409804, 43.915506], [4.230782, 1.410138, 27.976861], [4.232042, 1.410516, 35.946905], [4.237003, 1.412415, 43.921087], [1.409928, 4.232802, 27.976845], [1.410958, 4.232484, 35.947949], [1.41661, 4.233664, 43.915506], [4.231198, 4.232394, 27.976861], [4.232458, 4.232016, 35.946905], [4.237419, 4.230117, 43.921087], [5.629904, 5.2e-05, 22.018156], [5.642025, 5.2e-05, 29.968379], [5.642209, 5.2e-05, 37.942385], [5.645906, 5.2e-05, 45.918725], [2.82115, 2.821552, 29.968667], [2.822291, 2.821552, 37.942385], [2.807873, 2.821552, 45.900127], [0.000917, 0.0, 23.980381], [0.0, 0.0, 31.95751], [-4.3e-05, 0.0, 39.939608], [2.823825, 2.8215, 23.977827], [2.8215, 2.8215, 31.95751], [2.821727, 2.8215, 39.924319], [2.873907, 2.8215, -0.056272], [-0.002268, 0.0, 27.974329], [0.0, 0.0, 35.947427], [-0.001944, 0.0, 43.933001], [2.819374, 2.8215, 27.973064], [2.8215, 2.8215, 35.947427], [2.817795, 2.8215, 43.89828], [2.819662, 5.642783, 25.98809], [2.821659, 5.642783, 33.952468], [2.821202, 5.642783, 41.925503], [5.641991, 2.821283, 26.004066], [5.642841, 2.821283, 33.952468], [5.64213, 2.821283, 41.925579], [2.840085, 0.000217, 21.911634], [2.820717, 0.000217, 29.967708], [2.821341, 0.000217, 37.942385], [2.839275, 0.000217, 45.919028], [-0.000846, 2.821717, 29.9683], [0.000159, 2.821717, 37.942385], [0.009957, 2.821717, 45.919552]]}}, "run_times": ["r²SCAN relaxation of a strained layer in the DFT code, 4 runs (20 atoms): 16 to 62 s each on 16 vCPUs (AMD EPYC, Intel Xeon).", "r²SCAN bands and permittivity of a strained layer in the DFT code, 2 runs (20 atoms): 50 to 61 s each on 16 vCPUs (AMD EPYC).", "r²SCAN, HSE06, dielectric-dependent hybrid and spin–orbit levels of a strained layer in the DFT code, 2 runs (20 atoms): 105 to 120 s each on 16 vCPUs (AMD EPYC).", "r²SCAN relaxation of the superlattice (120 atoms): 316 s on 16 vCPUs (AMD EPYC)."]}